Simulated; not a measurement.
{"formula": "GaIr2O6", "space_group": "P321", "property": "relaxed structure and formation energy", "method": {"name": "r²SCAN", "program": "Our DFT code, and our DFT code for spin–orbit coupling, in r²SCAN's locally collinear form", "known_error": "On oxides and halides in our tests, it missed measured formation enthalpies by 0.07 eV per atom and volumes by 1% on average. Its competing phases and elements may have used any of our builds. Put on one zero, their energies agreed within 0.13 meV per atom in nine of ten, but about one magnetic run in fifty ended in another state."}, "notes": ["A learned potential took the relaxation's first steps, and DFT finished it. No distortion of lower symmetry was looked for, except any that an order of spins or orbitals brings, so the crystal may be unstable against one.", "The values with spin–orbit coupling rest on a further run, with no atom moved and the spins started along c. All the others leave it out. In our tests on six compounds, our DFT code and VASP differed by 0.01 eV per atom on average in the coupling's effect on the formation energy.", "The hull is built from a list of measured and predicted phases of these elements, in the same method. Most of those were relaxed by a learned potential and then loosely by DFT, which in a few left the potential's cell as it was.", "In our tests the cohesive energies of 22 transition metals missed by 0.4 eV per atom on average, and a compound carries its elements' errors in proportion.", "The states at the Fermi level are averaged over about 0.1 eV.", "A label such as Ga1 counts that element's sites, in the structure's order.", "The formation energy is relative to α-Ga, fcc Ir and O₂ molecules.", "Our list of phases has no other structure of this formula, so none was compared.", "Without a U, r²SCAN can turn an insulating oxide or halide with moments into a metal.", "The magnetic orders were compared without spin–orbit coupling, which is strong on Ir, and can change which is lowest.", "r²SCAN can give a metal moments that are too large, or that the real one lacks, and can choose the wrong order."], "caution": "Some of these results are doubtful; see the notes after them.", "structure": {"cell": {"a": 8.649, "c": 4.251}, "sites": [["Ga", "1a", 0, 0, 0], ["Ga", "2d", "1/3", "2/3", 0.4941], ["Ir", "3e", 0.3465, 0, 0], ["Ir", "3f", 0.6804, 0, 0.5], ["O", "6g", 0.103, 0.221, 0.2366], ["O", "6g", 0.1133, 0.572, 0.2524], ["O", "6g", 0.2164, 0.4465, 0.7359]], "relaxed_in": "r²SCAN", "before_relaxation": {"source": "a calculated one from the Alexandria database", "space_group": "P321", "cell": {"a": 8.76, "c": 4.288}, "sites": [["Ga", "1a", 0, 0, 0], ["Ga", "2d", "1/3", "2/3", 0.4948], ["Ir", "3e", 0.3457, 0, 0], ["Ir", "3f", 0.6801, 0, 0.5], ["O", "6g", 0.1039, 0.2214, 0.235], ["O", "6g", 0.1132, 0.5709, 0.2531], ["O", "6g", 0.2159, 0.4458, 0.7355]]}}, "values": {"formation_energy_eV_per_atom": -1.144, "energy_above_hull_meV_per_atom": 72, "cohesive_energy_eV_per_atom": 4.94, "band_gap_eV": 0.0, "states_at_fermi_level_per_eV_per_atom": 0.47, "unenhanced_sommerfeld_coefficient_mJ_per_K2_per_mol_of_atoms": 1.1, "density_g_per_cm3": 9.95, "volume_Å3_per_atom": 10.2, "magnetic_order": "antiferromagnetic", "kind_of_order_is_decided_in_this_method": false, "net_moment_μB_per_formula_unit": 0.0, "formation_energy_with_spin_orbit_eV_per_atom": -1.172, "band_gap_with_spin_orbit_eV": 0.0, "states_at_fermi_level_with_spin_orbit_per_eV_per_atom": 0.46, "dimensions_of_bonding": 3, "is_polar": false, "nearest_neighbours_Å": {"Ga–O": 1.94, "Ir–O": 1.97}, "neighbours": {"Ga1 and Ga2": "6 O at 1.94 to 1.95 Å [GaO₆ octahedron, angles 82 to 96°]", "Ir1 and Ir2": "6 O at 1.97 to 2.00 Å [IrO₆ octahedron, angles 79 to 98°]", "O1, O2 and O3": "1 Ga at 1.94 to 1.95 Å and 2 Ir at 1.97 to 2.00 Å"}, "shortest_distances_of_other_pairs_Å": {"Ga–Ir": 2.94, "Ir–Ir": 3.59}, "lowest_mixture_of_other_formulas": [{"formula": "GaIrO4", "space_group": "P2_1/c", "share_of_atoms": 0.667, "formation_energy_eV_per_atom": -1.35, "structure_is_from": "OQMD"}, {"formula": "IrO2", "space_group": "P4_2/mnm", "share_of_atoms": 0.333, "formation_energy_eV_per_atom": -0.949, "structure_is_from": "the Materials Project"}], "energy_above_that_mixture_meV_per_atom": 72}, "notes_on_the_results": {"notes": ["Through its 6 O, each Ga shares edges with 3 Ir, and corners with 6 Ir. Through its 6 O, Ir1 shares an edge with 1 Ga, and corners with 4 Ga and 6 Ir (Ir–O–Ir 129 to 130°). Through its 6 O, Ir2 shares edges with 2 Ga, and corners with 2 Ga and 6 Ir (Ir–O–Ir 129 to 130°).", "The magnetic order is undecided, since the lowest states are too close to rank with confidence.", "The run with the coupling was started afresh, and also from larger moments. The starts ended within 0.1 meV per atom of each other, and the first is given. With the coupling, single spins ended up to 41° from their starting order and axis, so its changes include that.", "With spin–orbit coupling, Ir's spin density can point many ways within each atom, and r²SCAN has no unique form for that. The run with it takes the locally collinear form, which follows the spin's direction at each point. The gap and Ir's spin can depend strongly on that choice, and on the code. The projected form, which is our DFT code's default and takes only the spin along one axis, tends to give narrower gaps, and the multicollinear form wider ones. None is known to be the most accurate. We haven't tested this form's energies or densities of states against another code."]}, "run_times": {"relaxation_and_ground_state": ["The learned potential PET-MAD, first guess at the structure, which DFT may not use (27 atoms): 11 s on 4 vCPUs (Intel Xeon).", "Our DFT code, r²SCAN single point, 2 runs (spin-polarised): 4 s (27 atoms, 36 k-points) and 5 s (54 atoms, 4×4×4 k-mesh, light settings) on one H100 GPU.", "Our DFT code, r²SCAN single point, 13 runs: from 18 s (27 atoms, 128 k-points, light settings) to 8.2 min (27 atoms, 360 k-points, spin-polarised) on 4 vCPUs, summing to 37 min.", "Our DFT code, r²SCAN single point, 3 runs (spin-polarised): from 22 s (27 atoms, 128 k-points, light settings) to 4.6 min (54 atoms, 180 k-points) on 16 vCPUs (Intel Xeon), summing to 6.3 min.", "Our DFT code, r²SCAN relaxation (27 atoms, 180 k-points, spin-polarised, 6 steps): 5 s on one H100 GPU.", "Our DFT code, r²SCAN relaxation, 4 runs (spin-polarised): from 48 s (27 atoms, 180 k-points, 2 steps) to 2.2 min (27 atoms, 180 k-points, 5 steps) on 16 vCPUs, summing to 5.7 min.", "Our DFT code, r²SCAN single point (27 atoms, 128 k-points, spin-polarised, light settings): 2.1 min on 16 vCPUs (AMD EPYC).", "Our DFT code, r²SCAN single point, 4 runs (27 atoms, spin-polarised): from 3.3 min (128 k-points, light settings) to 34 min (360 k-points) on 4 vCPUs, summing to 56 min.", "Our DFT code, r²SCAN single point (54 atoms, 64 k-points, spin-polarised, light settings): 2.7 min on one H100 GPU.", "Our DFT code, r²SCAN single point, with its SCF unconverged (54 atoms, 64 k-points, spin-polarised, light settings): 72 min on 4 vCPUs (Intel Xeon Platinum 8488C).", "Our DFT code, r²SCAN single point with band energies (54 atoms, 180 k-points, bands at 155 k-points, spin-polarised): 13 min on 16 vCPUs (Intel Xeon).", "Our DFT code, r²SCAN single point (54 atoms, 32 k-points, with the density of states on a finer mesh, spin-polarised): 11 min on 16 vCPUs (Intel Xeon).", "Our DFT code, r²SCAN+SOC single point, 2 runs (54 atoms, 32 k-points, with the density of states on a finer mesh): 24 min to 2.8 h each on 16 vCPUs (Intel Xeon).", "Together these used 72 vCPU-hours and 3.0 min of an H100."]}}